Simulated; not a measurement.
{"formula": "LaPdAuSn2", "space_group": "P2_1/m", "property": "optical response and colour of a metal", "method": {"name": "r²SCAN", "program": "dft", "known_error": "In our tests on 21 metals, its reflectance near 633 nm missed the measured one by 4 percentage points in the median, but by 19 to 28 in copper, TiN and AuAl₂, and in an earlier test by 38 in VN."}, "notes": ["The spectrum is that of independent particles, without local fields or spin–orbit coupling. The free electrons' damping isn't calculated, but taken as 0.1 eV. The transitions between bands are smeared by 0.1 eV, and their lifetimes, which would smooth peaks and dips, are left out.", "A reflectance is a flat surface's at normal incidence, and the colour is that of its mirror reflection in daylight. They and ε are means over polarisations. The film is free-standing and has that mean ε, and the sunlight is AM1.5G. The sphere is far smaller than the wavelength, and a value for a range is a mean over photon energy.", "r²SCAN puts the filled d bands of Au too high, so any transitions from them begin too low, in a true metal by some tenths of an eV. r²SCAN misplaces the f levels of La, so the transitions from or to them are unreliable.", "The lowest plasmon is taken as the first energy at which ε₁ rises through zero with an ε₂ under 2, or under 5 if that zero is sharp. The strongest peak of energy loss can lie far higher. Over 8 eV ε₁ often grazes zero, so the plasmon can be many eV wide, and another zero could have counted. Its energy hasn't been tested against measurement."], "structure": {"cell": {"a": 4.645, "b": 4.607, "c": 11.096, "beta": 91.4}, "sites": [["La", "2e", 0.2416, 0.25, 0.2334], ["Pd", "2e", 0.7878, 0.25, 0.0005], ["Au", "2e", 0.2302, 0.25, 0.6432], ["Sn", "2e", 0.2785, 0.25, 0.8834], ["Sn", "2e", 0.7347, 0.25, 0.5001]], "relaxed_in": "r²SCAN", "starting_structure": "a calculated one from the Open Quantum Materials Database"}, "values": {"unscreened_plasma_energy_of_free_electrons_eV": 4.27, "least_unscreened_plasma_energy_over_polarisations_eV": 3.72, "polarisation_of_plasmon_and_onset": "in the direction in which the crystal conducts best", "lowest_plasmon_eV": 12.21, "interband_onset_eV": null, "reflectance_percent": {"450 nm": 46, "550 nm": 56, "633 nm": 55, "650 nm": 55}, "permittivity_at_633_nm": {"ε1": -2.9, "ε2": 18}, "interband_ε2": {"0.5 eV": 73, "0.75 eV": 37, "1 eV": 22, "1.25 eV": 19, "1.5 eV": 24, "2 eV": 18, "3 eV": 11, "5 eV": 7.3}, "plasmonic_quality_−ε1/ε2_at_633_nm": 0.16, "colour_CIELAB": {"L*": 79, "a*": -2, "b*": 8, "C*": 8}, "sunlight_absorbed_by_an_opaque_piece_percent": 41, "daylight_through_a_10_nm_film_percent": 28, "width_of_hyperbolic_range_eV": 0.0, "absorption_of_a_small_sphere_in_water_um2_per_um3": {"400 to 700 nm": 19, "700 to 1350 nm": 6.4}, "mean_interband_ε2_from_800_to_2500_nm": 30}, "ground_state": {"method": "r²SCAN", "program": "dft", "energy_above_hull_meV_per_atom": 34, "magnetic_order": "none"}, "notes_on_the_results": {"notes": ["The free electrons' plasma energy is 4.27 eV (4.7 along b, 4.4 along a and 3.7 along c). The plasmon is given for light polarised in the direction in which the crystal conducts best. That polarisation's ε₁ first rises through zero at 1.23 eV, but with an ε₂ of 25 that is too damped to count as a plasmon. The lowest zero that is sharp, or has little loss, is the plasmon at 12.21 eV.", "For light polarised in the direction in which the crystal conducts best, the ε₂ of the transitions between bands is already over 1 at 0.3 eV, the lowest energy that is looked at, so no onset is given. A clear window, in which it stays under 1 just above the plasmon, is looked for only where the plasmon lies under 5 eV.", "At 633 nm, by axis, ε is −4.8 + 20i nearly perpendicular to the bc plane, −4.6 + 18i along b and 0.72 + 16i at 4° from c. Depending on the polarisation, the reflectance runs from 49 to 59%, a contrast of 10 points.", "The absorption of a small sphere of it in water has no strong, clear peak between 0.5 and 5 eV, but rises to 69 μm² per μm³ by 5 eV. The sphere's plasmon needs ε₁ near −3.5 and a small ε₂.", "From 2.55 eV to 3.84 eV, ε₁ is negative for one polarisation and positive for another, and that is the widest of several such stretches. But to count as hyperbolic it has to be larger in size than ε₂ in both, and no such range is 0.05 eV wide. Within that stretch it comes nearest at 2.77 eV, where ε is −2.6 + 11i along b and 2.5 + 10i at 11° from c.", "The remaining notes are on the crystal's structure and ground state.", "The crystal lies 34 meV per atom above another structure of this formula, one from OQMD in space group P2_1/m too but with its atoms arranged differently."]}, "run_times": {"this_property": ["r²SCAN single point with independent-particle optics (10 atoms, 252 k-points, 126-point k-mesh for the optics, 179 bands, k·p interpolation between the k-points): 90 s on 16 vCPUs (Intel Xeon)."]}}